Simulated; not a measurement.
{"formula": "CsCeIn2I6", "space_group": "R3", "property": "relaxed structure and formation energy", "method": {"name": "r²SCAN+U (U = 1 eV on Ce)", "program": "dft", "known_error": "On oxides and halides of Ce and uranium in our tests, it missed measured formation enthalpies by 0.04 eV per atom on average."}, "notes": ["A learned potential took the relaxation's first steps, and DFT finished it. No distortion of lower symmetry was looked for, except any that an order of spins or orbitals brings, so the crystal may be unstable against one.", "The hull is built from a list of measured and predicted phases of these elements, in the same method. Most of those were relaxed by a learned potential and then loosely by DFT, which in a few left the potential's cell as it was.", "The energies of the metals with a U, and of O₂, F₂ and Cl₂, each have a shift that is fitted to measured formation enthalpies.", "A label such as In1 counts that element's sites, in the structure's order.", "Our list of phases has no other structure of this formula, so none was compared.", "The electrons with a U may settle in several states, and this is the lowest that a search found in this cell. The moment on Ce is the spin alone, without the orbital moment, which opposes the spin and is usually larger.", "In our tests on UO₂, CeO₂ and CeF₃, the gap in r²SCAN+U was about 1 to 3 eV too narrow (against the measured gaps in Chen and Kaltsoyannis, J. Phys. Chem. C 126, 11426, 2022; Lukens et al., Chemical Science, 2023; and Itoh et al., Journal of Luminescence, 2009).", "r²SCAN+U can choose the wrong magnetic order, or give one to a crystal that really has none."], "caution": "Some of these results are doubtful; see the notes after them.", "values": {"formation_energy_eV_per_atom": -1.245, "energy_above_hull_meV_per_atom": 39, "band_gap_eV": 1.46, "gap_is_direct": false, "least_direct_gap_eV": 1.48, "density_g_per_cm3": 4.09, "volume_Å3_per_atom": 51.29, "magnetic_order": "ferromagnetic", "kind_of_order_is_decided_in_this_method": false, "net_moment_μB_per_formula_unit": 1.0, "dimensions_of_bonding": 3, "is_polar": true, "nearest_neighbours_Å": {"Ce–I": 3.15, "In–I": 3.39, "Cs–I": 3.81}, "neighbours": {"Cs": "6 I (3 at 3.81 and 3 at 3.96 Å) [CsI₆ octahedron, angles 81 to 107°]", "Ce": "6 I (3 at 3.15 and 3 at 3.19 Å) [CeI₆ octahedron, angles 84 to 98°]", "In1": "6 I (3 at 3.46 and 3 at 3.52 Å) [InI₆ octahedron, angles 76 to 101°]", "In2": "6 I (3 at 3.39 and 3 at 3.54 Å) [InI₆ octahedron, angles 76 to 99°]", "I1": "1 Ce at 3.15 Å, 2 In at 3.52 and 3.54 Å and 1 Cs at 3.96 Å", "I2": "1 Ce at 3.19 Å, 2 In at 3.39 and 3.46 Å and 1 Cs at 3.81 Å"}, "lowest_mixture_of_other_formulas": [{"formula": "CeIn2I5", "space_group": "Pnma", "share_of_atoms": 0.533, "formation_energy_eV_per_atom": -1.142, "structure_is_from": "Alexandria"}, {"formula": "Cs3CeI6", "space_group": "P4_2/m", "share_of_atoms": 0.333, "formation_energy_eV_per_atom": -1.807, "structure_is_by_analogy": true}, {"formula": "InI", "space_group": "Cmcm", "share_of_atoms": 0.133, "formation_energy_eV_per_atom": -0.543, "structure_is_from": "the Materials Project"}], "energy_above_that_mixture_meV_per_atom": 39}, "structure": {"cell": {"a": 8.74, "c": 23.256}, "sites": [["Cs", "3a", 0, 0, 0], ["Ce", "3a", 0, 0, 0.4814], ["In", "3a", 0, 0, 0.2896], ["In", "3a", 0, 0, 0.8059], ["I", "9b", 0.0128, 0.3088, 0.5546], ["I", "9b", 0.027, 0.6088, 0.0608]], "relaxed_in": "r²SCAN+U (U = 1 eV on Ce)", "before_relaxation": {"source": "a calculated one from the Alexandria database", "space_group": "R3", "cell": {"a": 8.791, "c": 23.521}, "sites": [["Cs", "3a", 0, 0, 0], ["Ce", "3a", 0, 0, 0.4826], ["In", "3a", 0, 0, 0.2906], ["In", "3a", 0, 0, 0.805], ["I", "9b", 0.0129, 0.3096, 0.5537], ["I", "9b", 0.0323, 0.6152, 0.0626]]}}, "notes_on_the_results": {"notes": ["Through its 6 I, Ce shares a face with 1 In, edges with 3 In, and corners with 3 In. Through its 6 I, In1 shares a face with 1 Ce, and corners with 3 Ce and 6 In (In–I–In 121 to 149°). Through its 6 I, In2 shares edges with 3 Ce, and corners with 6 In (In–I–In 121 to 149°). That count leaves out Cs.", "The formation energy is relative to bcc Cs, Ce's fitted energy, tetragonal In and solid I₂.", "The magnetic order is undecided, since the lowest states are too close to rank with confidence. The spins lie 8.7 Å or more apart and hardly couple, so they would be paramagnetic at all but the lowest temperatures.", "Occupations of the f shells' natural orbitals, out of 1 for each spin, with U = 1 eV on Ce: Ce, majority 1.00, 0.04 × 2, 0.03, 0.01 × 3 and minority 0.02 × 3, 0.01 × 3, 0.00.", "The band gap runs from the top of the valence bands at Γ in the minority spin to the bottom of the conduction bands at a point near k = (0.13, 0.2, 1.33) in the other. The least direct gap within one spin lies at Γ. The calculation leaves out spin–orbit coupling, which may narrow its gap. In our tests on 207 iodides, it took 0.2 eV off the gap in the median, and up to 0.5. Here k is in the reciprocal axes of the conventional cell.", "Its bands and formation energy have no values with spin–orbit coupling, since the further runs for that didn't find the crystal's magnetic state again. In r²SCAN+U their gaps are 1.41 eV with it and 1.46 eV without it, on their own k-mesh."]}, "run_times": {"relaxation_and_ground_state": ["The learned potential PET-MAD, first guess at the structure, which DFT may not use (10 atoms): 11 s on 4 vCPUs (Intel Xeon).", "r²SCAN+U single point, 7 runs (10 atoms): from 43 s (25 k-points, light settings) to 5.5 min (25 k-points, spin-polarised) on 4 vCPUs (Intel Xeon), summing to 16 min.", "r²SCAN+U single point, 3 runs (20 atoms, 16 k-points, spin-polarised, light settings): 47 to 53 s each on 16 vCPUs (Intel Xeon), summing to 2.5 min.", "r²SCAN+U search for the lowest filling of the orbitals, 2 runs (10 atoms, 9 k-points, spin-polarised, light settings): 57 s to 8.2 min each on 4 vCPUs (Intel Xeon).", "r²SCAN+U relaxation, 4 runs (spin-polarised): from 2.4 min (10 atoms, 108 k-points, 2 steps) to 11 min (20 atoms, 54 k-points, 2 steps) on 16 vCPUs (Intel Xeon), summing to 20 min.", "r²SCAN+U single point with band energies, 2 runs (10 atoms, 108 k-points, spin-polarised): 91 s (bands at 44 k-points) and 1.8 min (bands at 25 k-points) on 16 vCPUs (Intel Xeon).", "r²SCAN+U single point with band energies (10 atoms, 16 k-points, bands at 12 k-points, spin-polarised): 4.9 min on 4 vCPUs (Intel Xeon).", "r²SCAN+U+SOC single point with band energies (10 atoms, 16 k-points, bands at 12 k-points): 80 s on 16 vCPUs (Intel Xeon).", "Together these used 9.2 vCPU-hours."]}}